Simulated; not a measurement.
{"formula": "Sm3CoAlS7", "space_group": "P6_3", "property": "magnetic ground state among collinear orders", "method": {"name": "r²SCAN", "program": "our DFT code", "known_error": "On insulators without a U in our tests, it told rightly whether a magnet has a net moment or is an antiferromagnet in 124 of 135, missed measured ordered moments by 0.4 μB on average, and gave an order to 9 of 22 that really have none. Its competing phases and elements may have used one too. Put on one zero, their energies agreed within 0.13 meV per atom in nine of ten, but about one magnetic run in fifty ended in another state."}, "notes": ["The moments are spins alone, and a site's is that within a sphere whose radius is about 0.4 of its atom's shortest bond.", "A label such as S2 counts that element's sites, in the structure's order.", "Sm is calculated as trivalent, with its 4f electrons held in the core, so their moment and levels are left out. Its PAW file is pslibrary's, regenerated with an added f projector that was set by agreement with VASP.", "Sm's empty 4f level may really lie below the conduction band, and narrow the gap."], "caution": "Some of these results are doubtful; see the notes after them.", "values": {"magnetic_order_without_4f_moments": "antiferromagnetic", "kind_of_order_is_decided_in_this_method": false, "net_moment_without_4f_moments_μB_per_formula_unit": 0.0, "site_moments_without_4f_moments_μB": {"Co": [2.44, -2.44], "S2": [0.11, -0.11]}, "list_of_orders_from_another_structure_or_filling": [{"order": "the ground state's order (spins opposed in none of the Co–Co pairs at 3.09 Å and 2/3 at 9.76 Å)", "energy_meV_per_magnetic_atom": -16.0}, {"order": "spins opposed in half of the Co–Co pairs at 3.09 Å and none at 9.76 Å", "energy_meV_per_magnetic_atom": -0.1}, {"order": "parallel spins", "energy_meV_per_magnetic_atom": 0}, {"order": "spins opposed in all of the Co–Co pairs at 3.09 Å and none at 9.76 Å", "energy_meV_per_magnetic_atom": 2.1}]}, "structure": {"cell": {"a": 9.764, "c": 6.179}, "sites": [["Sm", "6c", 0.1548, 0.3769, 0], ["Co", "2a", 0, 0, 0.3199], ["Al", "2b", "1/3", "2/3", 0.4243], ["S", "2b", "1/3", "2/3", 0.7845], ["S", "6c", 0.0988, 0.2323, 0.5857], ["S", "6c", 0.0928, 0.5698, 0.2755]], "relaxed_in": "r²SCAN", "starting_structure": "a calculated one from the Materials Project"}, "ground_state": {"method": "r²SCAN", "program": "our DFT code", "energy_above_hull_meV_per_atom": 16}, "notes_on_the_results": {"notes": ["By their coarse meshes of k-points, the list's energies can be several meV off.", "The runs in the list of orders had another structure, spin state or filling of the orbitals than the ground state, so their energies don't measure the coupling of its spins.", "The magnetic order is undecided, since the orders that were compared may have ended in different structures or states. The values are for the one that ends lowest. Spins are parallel out to 9.27 Å, and opposed in 2/3 of the Co–Co pairs at 9.76 Å and in 2/3 at 10.24 Å. The spins form alternating (100) layers, 8.5 Å apart.", "This is the lowest state found from 16 collinear starts. The list's distances and energies, per Co, are from rougher runs with fewer k-points, on one structure close to the final one. With the two compared states relaxed and with the full k-points, this state lies 1.3 meV per Co below parallel spins.", "Parallel spins gain 184 meV per Co over the state to which they first led, and 13.8 over their best final run, when they are relaxed from this order's own structure. The comparison of the orders is with that state.", "In its magnetic order, a distortion shifts atoms by up to 0.02 Å, which is averaged out in the structure that is given.", "Without a U, the gap in r²SCAN of a compound with moments on an open d shell can be several times too narrow."]}}